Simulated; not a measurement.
{"formula": "SrB6", "space_group": "Pm-3m", "property": "relaxed structure and ground state", "method": {"name": "BEEF-vdW", "program": "VASP 6.6.1", "in_general": "The crystal is relaxed with density functional theory in VASP, a plane-wave PAW code, using BEEF-vdW, a nonlocal van der Waals functional that was trained on molecules, solids and surfaces, with spin. DFT starts from a learned potential's guess (PET-MAD or PET-OMat) where that lies near the starting structure, and from the starting structure too where the guess goes far. A few collinear magnetic orders are tried wherever a moment survives, and the relaxation keeps the starting symmetry unless such an order lowers it. All this is at 0 K, for perfectly ordered crystals, without zero-point energy, spin–orbit coupling or a Hubbard U. VASP gives the energies, forces and stresses, and our own optimiser moves the atoms and the cell, with the stress corrected for the finite cutoff."}, "values": {"volume_Å3_per_atom": 10.57, "density_g_per_cm3": 3.42, "formation_energy_eV_per_atom": -0.466, "band_gap_eV": 0.0, "magnetic_order": "none"}, "structure": {"cell": {"a": 4.199}, "sites": [["Sr", "1a", 0, 0, 0], ["B", "6f", 0.2028, 0.5, 0.5]], "relaxed_in": "BEEF-vdW", "starting_structure": "a measured one from the Crystallography Open Database", "before_relaxation": {"space_group": "Pm-3m", "cell": {"a": 4.19}, "sites": [["Sr", "1a", 0, 0, 0], ["B", "6f", 0.207, 0.5, 0.5]]}}, "measured": ["Measured at an unlisted temperature: a = 4.190 Å (Wyckoff, The Structure of Crystals, supplement to the second edition, 1935; COD 5910016). Cells that old were often given in kX units, and so may be 0.2% too short. The relaxed volume is 0.7% larger. In the measured cell, the relaxed fractional coordinates put every atom within 0.02 Å of its measured place."], "notes_on_the_results": {"notes": ["Relaxed SrB₆: space group Pm-3m, 7 atoms in the primitive cell, 10.57 Å³ per atom, 3.42 g/cm³", "Neighbours: Sr has 24 B at 3.09 Å. B has 5 B (1 at 1.70 and 4 at 1.76 Å) and 4 Sr at 3.09 Å.", "Formation energy: −0.466 eV per atom, from fcc Sr (space group Fm-3m) and α-rhombohedral B (space group R-3m).", "Magnetism: no moments survive from a start with parallel spins.", "Band gap (BEEF-vdW): none, or under 0.05 eV, as the valence and conduction bands touch or nearly do. They are at most 0.01 eV apart, and the search goes no further. The density of states at the Fermi level, averaged over about 0.1 eV, is under 0.02 per eV per atom."]}, "run_times": {"this_calculation": ["The learned potential PET-MAD, first guess at the structure, which DFT may not use (7 atoms): 11 s on 4 vCPUs (Intel Xeon).", "VASP, BEEF-vdW single point, 2 runs (7 atoms): 18 s (686 k-points) and 20 s (54 k-points, spin-polarised, light settings) on 16 vCPUs.", "The learned potential PET-OMat, finite-difference Hessian to precondition DFT's relaxation, 2 runs (7 atoms): 7 to 11 s each on 4 vCPUs (AMD EPYC).", "VASP, BEEF-vdW relaxation, 2 runs (7 atoms, 3 steps): 28 s (256 k-points) and 29 s (128 k-points) on 16 vCPUs (Intel Xeon).", "VASP, BEEF-vdW single point with band energies (7 atoms, 500 k-points, bands at 283 k-points): 39 s on 16 vCPUs (Intel Xeon).", "Together these used 38 vCPU-minutes."]}}